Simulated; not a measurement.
{"formula": "NiMn3Cr2(PO4)6", "space_group": "P1", "property": "magnetic ground state among collinear orders", "method": {"name": "r²SCAN+U (U = 2.4 eV on Ni, 1.7 eV on Mn and 1 eV on Cr)", "program": "dft", "known_error": "On oxides and halides with a U in our tests, it told rightly whether a magnet has a net moment or is an antiferromagnet in 158 of 184, missed measured ordered moments by 0.3 μB on average, and gave an order to 10 of 11 that really have none. Its competing phases and elements may have used any of our builds. Put on one zero, their energies agreed within 0.13 meV per atom in nine of ten, but about one magnetic run in fifty ended in another state."}, "notes": ["The moments are spins alone, and a site's is that within a sphere whose radius is about 0.4 of its atom's shortest bond.", "A label such as Mn1 counts that element's sites, in the structure's order.", "In our tests on oxides, the gap in r²SCAN with a U missed measured ones by 0.5 eV on average, and was about as often too wide as too narrow.", "With a U, an order of the d orbitals can distort a crystal far more than it really does."], "caution": "Some of these results are doubtful; see the notes after them.", "structure": {"cell": {"a": 8.215, "b": 8.224, "c": 8.322, "alpha": 61.98, "beta": 62.04, "gamma": 62}, "sites": [["Ni", "1a", 0, 0, 0], ["Mn", "1a", 0.2072, 0.218, 0.2167], ["Mn", "1a", 0.4994, 0.5037, 0.4994], ["Mn", "1a", 0.7174, 0.7071, 0.7177], ["Cr", "1a", 0.3595, 0.3555, 0.3595], ["Cr", "1a", 0.8554, 0.8596, 0.8581], ["P", "1a", 0.1077, 0.4059, 0.8055], ["P", "1a", 0.3161, 0.8979, 0.6128], ["P", "1a", 0.402, 0.8156, 0.112], ["P", "1a", 0.6058, 0.3118, 0.9034], ["P", "1a", 0.8091, 0.1065, 0.4072], ["P", "1a", 0.9026, 0.6097, 0.3069], ["O", "1a", 0.0478, 0.2494, 0.8293], ["O", "1a", 0.1071, 0.4433, 0.2982], ["O", "1a", 0.1095, 0.9114, 0.7568], ["O", "1a", 0.1769, 0.377, 0.9564], ["O", "1a", 0.2508, 0.8371, 0.0467], ["O", "1a", 0.2682, 0.4315, 0.5973], ["O", "1a", 0.3137, 0.1022, 0.4624], ["O", "1a", 0.3516, 0.9743, 0.1874], ["O", "1a", 0.3643, 0.7465, 0.5252], ["O", "1a", 0.4246, 0.6051, 0.2722], ["O", "1a", 0.4467, 0.2975, 0.1073], ["O", "1a", 0.4692, 0.8382, 0.6992], ["O", "1a", 0.5313, 0.3696, 0.7404], ["O", "1a", 0.6004, 0.2714, 0.4283], ["O", "1a", 0.6093, 0.8003, 0.9661], ["O", "1a", 0.6838, 0.4601, 0.874], ["O", "1a", 0.7417, 0.5319, 0.3584], ["O", "1a", 0.7551, 0.1066, 0.9141], ["O", "1a", 0.7852, 0.9545, 0.6138], ["O", "1a", 0.8359, 0.0489, 0.25], ["O", "1a", 0.8714, 0.6846, 0.4542], ["O", "1a", 0.9178, 0.7546, 0.102], ["O", "1a", 0.9477, 0.6138, 0.7863], ["O", "1a", 0.9657, 0.1756, 0.3758]], "relaxed_in": "r²SCAN+U (U = 2.4 eV on Ni, 1.7 eV on Mn and 1 eV on Cr)", "starting_structure": "a calculated one from the Alexandria database"}, "values": {"magnetic_order": "ferrimagnetic", "kind_of_order_is_decided_in_this_method": false, "net_moment_μB_per_formula_unit": 7.0, "magnetisation_T": 0.2, "site_moments_μB": {"Ni": 1.71, "Mn1": 3.27, "Mn2": 2.57, "Mn3": 3.26, "Cr1": -2.48, "Cr2": -2.46, "O4": 0.04, "O21": 0.04, "O9": 0.04, "O13": 0.04, "O17": 0.04}, "list_of_orders": [{"order": "spins opposed in all of the Cr2–Ni pairs at 2.83 Å, all of the Cr1–Mn2 pairs at 2.85 Å, all of the Cr2–Mn3 pairs at 2.87 Å, all of the Mn2–Mn3 pairs at 4.24 Å and all of the Cr2–Mn1 pairs at 4.90 Å", "energy_meV_per_magnetic_atom": -5.2}, {"order": "spins opposed in none of the Cr2–Ni pairs at 2.83 Å, all of the Cr1–Mn2 pairs at 2.85 Å, all of the Cr2–Mn3 pairs at 2.87 Å, all of the Mn2–Mn3 pairs at 4.24 Å and all of the Cr2–Mn1 pairs at 4.90 Å", "energy_meV_per_magnetic_atom": -5.2}, {"order": "the ground state's order (spins opposed in all of the Cr2–Ni pairs at 2.83 Å, all of the Cr1–Mn2 pairs at 2.85 Å, all of the Cr2–Mn3 pairs at 2.87 Å, none of the Mn2–Mn3 pairs at 4.24 Å and all of the Cr2–Mn1 pairs at 4.90 Å)", "energy_meV_per_magnetic_atom": -5.0}, {"order": "parallel spins", "energy_meV_per_magnetic_atom": 0}, {"order": "Mn opposed to Ni and Cr (spins opposed in none of the Cr2–Ni pairs at 2.83 Å, all of the Cr1–Mn2 pairs at 2.85 Å, all of the Cr2–Mn3 pairs at 2.87 Å, none of the Mn2–Mn3 pairs at 4.24 Å and all of the Cr2–Mn1 pairs at 4.90 Å)", "energy_meV_per_magnetic_atom": 0.1}, {"order": "Mn and Cr opposed to Ni (spins opposed in all of the Cr2–Ni pairs at 2.83 Å, none of the Cr1–Mn2 pairs at 2.85 Å, none of the Cr2–Mn3 pairs at 2.87 Å, none of the Mn2–Mn3 pairs at 4.24 Å and none of the Cr2–Mn1 pairs at 4.90 Å)", "energy_meV_per_magnetic_atom": 5.9}]}, "ground_state": {"method": "r²SCAN+U", "program": "dft", "energy_above_hull_meV_per_atom": 86}, "notes_on_the_results": {"notes": ["By their coarse meshes of k-points, the list's energies can be several meV off.", "The crystal's relaxation began in space group R3 with 36 atoms in the primitive cell, and didn't keep that symmetry.", "The magnetic order is undecided, since the lowest states are too close to rank with confidence. One of them has opposed spins and no net moment, and the values are for another. Spins are opposed in all of the Cr2–Ni pairs at 2.83 Å and in all of the Cr1–Mn2 pairs at 2.84 Å.", "No state is clearly lower than this one, of those found from 45 collinear starts. The list's distances and energies, per Ni or Mn or Cr atom, are from rougher runs with fewer k-points, on the structure relaxed from parallel spins. With the two compared states relaxed and with the full k-points, this state lies 5.4 meV per Ni or Mn or Cr atom below parallel spins. The gap depends on the order: in r²SCAN+U and on the same k-points, another state, with opposed spins and no net moment, has a gap that is 0.19 eV wider. The list leaves out further states, from −4.9 up.", "The electrons with a U may settle in several states, and this is the lowest that a search found in this cell. The orbitals with a U have less symmetry than the starting structure, and the atoms were free to follow."]}}